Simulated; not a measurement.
{"formula": "TmWC2", "space_group": "Pnma", "property": "plasma frequency and Fermi velocity", "method": {"name": "r²SCAN", "program": "Our DFT code and BoltzTraP2 26.3.1", "known_error": "In our tests on 28 metals, its plasma frequencies missed the measured ones by 13% in the median and were mostly too high, most of all in the magnets Fe and FeSn, at 1.7 and 2.6 times the measured."}, "notes": ["BoltzTraP2 interpolated the bands from 1200 irreducible k-points. The sums over the Fermi surface are at 300 K, without spin–orbit coupling. The plasma frequency is Drude's, unscreened. All electrons are taken to have one mean free path λ, which isn't calculated. Correlations that make electrons heavier are left out.", "The remaining notes are on the crystal's structure and ground state.", "Tm is calculated as trivalent, with its 4f electrons held in the core, so their moment and levels are left out. Its PAW file is pslibrary's, regenerated with an added f projector that was set by agreement with VASP.", "The ground state's values with spin–orbit coupling are our DFT code's without it, plus the changes that VASP finds in r²SCAN, since our DFT code can't add it with our PAW files that hold 4f electrons in the core."], "structure": {"cell": {"a": 5.663, "b": 3.321, "c": 10.703}, "sites": [["Tm", "4c", 0.0866, 0.25, 0.1372], ["W", "4c", 0.4004, 0.25, 0.8892], ["C", "4c", 0.1583, 0.25, 0.753], ["C", "4c", 0.2281, 0.25, 0.4857]], "relaxed_in": "r²SCAN", "starting_structure": "a calculated one from the Materials Project"}, "values": {"plasma_frequency_eV": 3.36, "rms_fermi_velocity_1e5_m_per_s": 4.47, "resistivity_times_mean_free_path_1e-16_ohm_m2": 20.9, "lowest_plasma_frequency_eV": 2.56, "highest_plasma_frequency_eV": 3.95, "resistivity_times_mean_free_path_along_best_axis_1e-16_ohm_m2": 16.4, "resistivity_times_mean_free_path_along_worst_axis_1e-16_ohm_m2": 31.3}, "ground_state": {"method": "r²SCAN", "program": "our DFT code", "energy_above_hull_meV_per_atom": 0, "magnetic_order_without_4f_moments": "none"}, "notes_on_the_results": {"notes": ["The plasma frequency is 3.95 eV along b, 3.42 along c and 2.56 along a, with a root mean square of 3.36. On their own k-mesh, these sums have 0.27 states per eV and atom at the Fermi level.", "The resistivity times λ is 16.4 × 10⁻¹⁶ Ω m² along b, 19.9 along c and 31.3 along a, with a harmonic mean of 20.9."]}, "run_times": {"this_property": ["Our DFT code, r²SCAN single point with band energies, 7 runs (16 atoms, 240 k-points): from 12 s (bands at 195 k-points) to 44 s (bands at 1,200 k-points) on 16 vCPUs (AMD EPYC), summing to 2.5 min.", "BoltzTraP2, band interpolation and Boltzmann transport, 4 runs (16 atoms, 5 bands): from 3 s (78 irreducible k-points) to 10 s (1,200 irreducible k-points) on 4 vCPUs (AMD EPYC), summing to 21 s.", "Together these used 41 vCPU-minutes."]}}